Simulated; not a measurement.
{"formula": "GaSbO4", "space_group": "Cmmm", "property": "band gap under pressure", "method": {"name": "r²SCAN, from cells of slightly less and more volume with the shape and atoms relaxed, at 0 K", "program": "dft", "known_error": "In our tests of r²SCAN on nine mostly stiff crystals without moments, the gap's dE/d ln V was on average 1.0 eV from the measured one and its dE/dP 7 meV per GPa, though a soft crystal's error per GPa can be many times that."}, "notes": ["The slopes leave out spin–orbit coupling, which can change them.", "The remaining notes are on the crystal's structure and ground state.", "The gap in r²SCAN is typically 20 to 30% too narrow, by our tests."], "structure": {"cell": {"a": 6.38, "b": 6.614, "c": 3.063}, "sites": [["Ga", "2a", 0, 0, 0], ["Sb", "2c", 0.5, 0, 0.5], ["O", "4h", 0.1935, 0, 0.5], ["O", "4i", 0, 0.3052, 0]], "relaxed_in": "r²SCAN", "starting_structure": "a calculated one from the Materials Project"}, "values": {"gap_slope_with_pressure_meV_per_GPa": 46.8, "gap_slope_with_log_volume_eV": -9.37, "least_direct_gap_slope_with_log_volume_eV": -9.37, "hydrostatic_bulk_modulus_GPa": 200}, "ground_state": {"method": "r²SCAN", "program": "dft", "energy_above_hull_meV_per_atom": 0, "band_gap_eV": 1.93, "band_gap_with_spin_orbit_eV": 1.94, "magnetic_order": "none"}, "notes_on_the_results": {"notes": ["With 2% less and more volume (steps of 0.02 in ln V), and the shape and atoms relaxed, the pressure changes by +4.26 and −3.75 GPa, which is a bulk modulus of 200 GPa. Each 1% of volume changes a by 0.31%, b by 0.56% and c by 0.13%.", "The r²SCAN gap changes by +193 meV when squeezed and by −181 meV when stretched, so dE/d ln V is −9.37 eV and dE/dP is 46.8 meV per GPa.", "The gap stays direct, so the least direct gap has nearly the same slope."]}, "run_times": {"this_property": ["r²SCAN relaxation in a fixed cell, 6 runs (6 atoms, 576 k-points): from 10 s (1 step) to 15 s (3 steps) on 4 vCPUs (AMD EPYC), summing to 79 s.", "r²SCAN single point with band energies, 3 runs (6 atoms, bands at 85 k-points): from 8 s (144 k-points) to 9 s (128 k-points) on 4 vCPUs (AMD EPYC), summing to 25 s.", "Together these used 6.9 vCPU-minutes."]}}